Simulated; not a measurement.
{"formula": "AlS", "space_group": "P6_3/mmc", "property": "refractive index and optical absorption", "method": {"name": "r²SCAN+rVV10 by independent particles, moved to HSE06's gap, without excitons, local fields, phonons or spin–orbit coupling", "program": "dft", "known_error": "In our tests on 54 crystals with direct gaps over 1.2 eV, it missed the refractive index measured below the gap by 3% on average, while Abbe numbers were about a quarter too high, and absorption near the edge was often only half the measured."}, "notes": ["Local fields would lower the index and the absorption most for light polarised perpendicular to its layers. In our tests on four layered semiconductors, that index less the one within the layers was 0.2 to 0.6 too high, so a large birefringence may be half the real one, and a small one many times too small or of the wrong sign.", "The onsets share the error of HSE06's gap. In our tests on 150 semiconductors to which it gave 1 to 4 eV, HSE06 missed the measured gap by 0.3 eV on average, and was up to about 1 eV too narrow in ionic ones.", "Coordinates of k are in the reciprocal axes of the conventional cell.", "The remaining notes are on the crystal's structure and ground state.", "The gap in r²SCAN+rVV10 is typically 20 to 30% too narrow, by our tests."], "caution": "Some of these results are doubtful; see the notes after them.", "values": {"refractive_index_at_long_wavelengths": 2.36, "electronic_permittivity": 5.57, "refractive_index_at_589_nm": 2.51, "refractive_index_at_589_nm_by_polarisation": {"across c": 2.57, "along c": 2.37}, "birefringence_at_long_wavelengths": 0.137, "birefringence_at_589_nm": 0.194, "abbe_number": null, "onset_of_direct_absorption_at_1_per_μm_eV": 3.18, "onset_above_band_gap_eV": 1.04, "onset_of_direct_absorption_at_10_per_μm_eV": 3.42, "direct_absorption_at_589_nm_per_μm": 0, "efficiency_of_an_ideal_solar_cell_0.5_μm_thick_by_direct_absorption_percent": 1.8}, "structure": {"cell": {"a": 3.563, "c": 15.902}, "sites": [["Al", "4f", "1/3", "2/3", 0.1685], ["S", "4f", "1/3", "2/3", 0.6026]], "relaxed_in": "r²SCAN+rVV10", "starting_structure": "a guess, made by putting other elements into another crystal's structure, and relaxing or resizing it with learned potentials"}, "ground_state": {"method": "r²SCAN+rVV10", "program": "dft", "energy_above_hull_meV_per_atom": 39, "magnetic_order": "none"}, "notes_on_the_results": {"notes": ["Every transition is moved up by 0.46 eV, which makes the least direct gap 3.17 eV, as in HSE06. The band gap in HSE06 is 2.14 eV, and without phonons nothing is absorbed between the two.", "The transition across r²SCAN+rVV10's least direct gap, at a point near k = (0.42, 0, 0), is weak: its Kane energy 2|p|²/m is 0.66 eV, as a mean over polarisations (0.99 across c and 0.00 along c). The first transition at that point whose mean Kane energy is 1 eV or more lies 1.42 eV higher.", "Some polarisation reaches 1 per μm at 3.17 eV, and at 3.52 eV all of them do, a spread of 0.35 eV. By axis, it is first reached at 3.17 eV across c and 3.52 eV along c.", "Up to 10 eV, the mean ε₂, smoothed by 0.1 eV, has peaks of 6.3 at 3.7 eV, 9.9 at 5.8 eV and 14 at 7.1 eV.", "The mean index rises by 0.1320 from 656 to 486 nm, for an Abbe number of 11.4, which doesn't count, since with phonons the crystal would absorb some of that light across its indirect gap.", "Sunlight (AM1.5G) offers 11.7 mA/cm² above the band gap of 2.14 eV, of which a film 500 nm thick on a mirror, with no reflection at its front, absorbs 1.1 by direct transitions. With only the radiative loss of a perfect absorber with that gap, a film's efficiency would be 1.8%. With so indirect a gap a real film also absorbs with a phonon's help, as silicon does, and could be far more efficient."]}, "run_times": {"this_property": ["HSE06 single point with band energies (8 atoms, 98 k-points, bands at 6 k-points): 14 s on 16 vCPUs (Intel Xeon).", "r²SCAN+rVV10 single point with independent-particle optics (8 atoms, 128 k-points, 52 bands, k·p interpolation between the k-points): 31 s on 4 vCPUs (Intel Xeon).", "r²SCAN+rVV10 single point with independent-particle optics (8 atoms, 128 k-points, 1 k-point for the optics, 16 empty bands): 14 s on 4 vCPUs (Intel Xeon).", "Together these used 6.7 vCPU-minutes."]}}